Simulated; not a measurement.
{"material": "amorphous SiO₂/largely crystalline HfO₂ with an oxide layer of 75% Eu and 25% Pr", "family": "dipole layers between amorphous silica and largely crystalline hafnia", "design": {"dopant": "Eu", "codopant": "Pr", "share": 25}, "added_cations_1e14_per_cm2": {"Eu": 5.44, "Pr": 1.81}, "method": "Learned potentials made this structure. NEP89 quenched the two films, and PET-MAD relaxed them, and then, with every mass set to 25 u, melted the middle of the stack at 5000 K, held it at 3200 K for 4.5 ps, cooled it to 1400 K in 9 ps and then to 100 K, and relaxed it. r²SCAN in VASP at 420 eV (PAW, Γ point, dipole correction) then relaxed it for up to 12 steps, towards 0.12 eV/Å. Atoms tagged 0 stayed where the potentials put them, and those tagged 2 moved as one body. A threshold shift is the vacuum step of a blank, which is the same stack with a layer of HfO₂, less this stack's. The learned potential is poor for open 4f shells, so it melted Y in place of Eu, and only the DFT relaxation tells the two apart. There Eu is trivalent, with its 4f electrons held in the core, so their levels are left out of the gap. The learned potential is poor for open 4f shells, so it melted La in place of Pr, and only the DFT relaxation tells the two apart. There Pr is trivalent, with its 4f electrons held in the core, so their levels are left out of the gap. Our DFT code has no PAW file of Eu, Gd or Yb with 4f in the core, so VASP calculated these cells. The undoped ones are our DFT code's.", "check_against_measurements": "This method missed its check: for six elements, differences between mean shifts were 0.32 V off, where 0.25 was allowed and predicting no change gives 0.44. That supports a large change's direction, and not its size. The other quantities are unchecked. No measured shift was compared for Eu. No measured shift was compared for Pr.", "limits": "There is no silicon channel, gate metal or fixed charge, and the layer was put at the interface by hand. The potentials have no explicit long-range electrostatics. PET-MAD's energies favour large dipoles more than r²SCAN's do, so it probably exaggerates differences between layers. The slab's free faces can set its gap. The melt's height is fixed by an assumed volume for each oxide, which the added thickness mostly repeats.", "note": "This is one small glass. Its step scatters from glass to glass by 0.6 to 1.2 V, depending on the layer, so only the mean of many is a prediction. A state's shares are of its weight inside VASP's PAW spheres, and another division would give other shares.", "caution": "Some of these results are doubtful; see the notes after them.", "zero_of_the_shifts": "The blank only adds HfO₂ to HfO₂, which should shift nothing, yet its vacuum step lies 0.26 ± 0.05 V from that of the stack with no layer, for an unknown cause. So the zero of these shifts is unsure by about that much, and those from the blank were mostly more negative than the measured ones.", "threshold_shift_of_all_cells_V": {"mean": -0.383, "standard_error": 0.066, "cells": 128, "mean_from_the_stack_with_no_layer": -0.118}, "r2SCAN": {"vacuum_step_hafnia_less_silica_eV": 0.491, "slab_gap_eV": 3.919, "highest_filled_state_shares": {"O": 0.95, "Si": 0.0, "Hf": 0.05, "Eu": 0.0, "Pr": 0.0}, "lowest_empty_state_shares": {"O": 0.51, "Si": 0.48, "Hf": 0.0, "Eu": 0.02, "Pr": 0.0}, "threshold_shift_V": -1.909, "largest_force_left_eV_per_angstrom": 0.495, "dopants": {"Eu": {"effective_coordination_number": 5.0, "oxygen_bond_angstrom": 2.278, "share_of_its_oxygens_on_Si": 0.48, "share_of_its_oxygens_on_Hf": 0.39}, "Pr": {"effective_coordination_number": 5.98, "oxygen_bond_angstrom": 2.487, "share_of_its_oxygens_on_Si": 0.25, "share_of_its_oxygens_on_Hf": 0.67}}, "Si_O_Si_bridges": 42, "oxygens_on_one_Si": 11, "O_O_bonds": 0}, "structure_from_the_learned_potentials": {"cell_angstrom": [10.5, 10.5, 30.0], "elements": "O O O O O O Si O O O O O Si Si O O Si O O Si O O Si Si O O O Si O Si Si O O O O O Si O O O Si O O Si Si Si O Si Si Si Si Si O O Si Si O O O O O Si O O Si O O O O O O O Hf O Hf Hf O Hf Hf Hf O Hf O O O O O O O Hf Hf O Hf Hf O O O O Hf O O O Hf O O O O Hf O O O O O Hf O O O Hf Hf Hf O Hf O O O Hf Hf O O O O O O O O O O Hf Hf O O O Hf O O Eu Pr O O O Eu Pr O Eu O O Eu Eu O O Eu O O O", "tags": "11011101000011110100001111110101011001101010001011111001111110011000000121112121222212212121211121221121211211122111211112222122112212222121112211111111111111111111", "positions_angstrom": [[7.382, 1.812, 15.688], [6.931, 6.908, 19.11], [5.738, 10.232, 6.577], [1.487, 3.006, 15.253], [5.376, 2.457, 13.007], [4.203, 0.896, 11.148], [6.43, 6.566, 7.805], [9.518, 5.985, 12.005], [1.25, 0.537, 7.69], [0.655, 1.933, 5.57], [3.642, 8.702, 7.015], [6.142, 5.999, 9.327], [6.415, 3.73, 13.076], [4.948, 6.38, 10.369], [10.072, 1.264, 9.322], [5.031, 7.01, 14.224], [0.728, 7.141, 8.206], [2.216, 1.778, 9.758], [9.621, 7.134, 5.66], [8.644, 1.46, 8.544], [10.139, 5.967, 7.964], [3.02, 0.403, 5.897], [2.841, 4.66, 11.922], [9.396, 10.176, 12.84], [7.526, 7.0, 13.398], [8.902, 0.887, 11.836], [9.807, 3.411, 11.009], [10.426, 3.271, 14.943], [0.461, 9.756, 5.464], [5.982, 6.69, 12.986], [0.999, 1.764, 8.727], [3.86, 5.248, 10.749], [2.16, 6.698, 7.554], [1.137, 7.433, 9.743], [7.697, 3.146, 12.333], [4.944, 6.432, 7.091], [1.363, 0.512, 6.074], [7.848, 2.257, 9.745], [9.102, 8.685, 12.195], [7.773, 0.113, 8.318], [3.294, 0.559, 9.86], [8.379, 9.39, 6.148], [8.944, 10.415, 16.808], [7.14, 9.61, 7.205], [4.124, 10.233, 6.955], [3.674, 7.267, 7.726], [9.928, 1.671, 14.965], [10.28, 2.947, 6.554], [10.352, 4.582, 11.988], [9.082, 7.243, 12.971], [2.392, 8.124, 10.466], [8.582, 2.354, 11.22], [3.034, 3.051, 12.054], [0.056, 8.493, 7.611], [9.87, 8.713, 6.158], [3.964, 1.815, 12.482], [2.523, 9.65, 10.058], [3.011, 5.314, 13.364], [5.95, 5.118, 12.383], [2.618, 7.746, 11.944], [8.448, 10.252, 14.215], [9.252, 5.818, 6.607], [8.962, 2.128, 7.092], [5.486, 7.351, 11.54], [8.605, 0.806, 15.482], [9.746, 4.379, 5.964], [3.961, 7.389, 9.321], [6.796, 8.162, 7.868], [7.65, 5.815, 7.013], [4.055, 0.388, 8.448], [0.745, 3.134, 7.87], [0.443, 10.255, 13.21], [5.238, 6.676, 23.005], [8.89, 4.19, 20.372], [5.256, 0.356, 18.936], [8.665, 5.824, 19.147], [5.237, 2.792, 24.479], [6.938, 8.397, 20.43], [3.487, 4.088, 24.109], [1.703, 0.328, 19.057], [1.738, 2.793, 24.481], [6.988, 9.34, 24.106], [10.488, 0.31, 22.72], [6.987, 2.839, 22.524], [3.411, 9.566, 18.738], [5.24, 8.045, 24.476], [5.237, 10.485, 24.531], [3.469, 1.697, 18.896], [3.485, 2.838, 22.524], [1.812, 5.568, 19.353], [3.487, 9.339, 24.106], [8.786, 6.961, 20.856], [6.985, 4.089, 24.109], [0.078, 2.986, 20.35], [3.46, 6.942, 18.858], [1.812, 4.218, 20.832], [3.487, 0.311, 22.717], [5.045, 0.013, 16.907], [8.735, 6.675, 23.007], [10.491, 8.089, 22.52], [1.709, 9.435, 20.628], [8.699, 1.67, 20.814], [10.488, 9.336, 24.108], [1.757, 1.654, 20.803], [3.488, 5.561, 22.719], [5.381, 5.872, 17.004], [7.002, 1.647, 18.799], [1.737, 6.675, 23.004], [7.105, 4.406, 18.616], [2.024, 8.947, 15.399], [5.183, 9.493, 20.544], [8.738, 8.044, 24.477], [8.737, 10.486, 24.536], [7.064, 3.004, 20.303], [2.59, 6.406, 15.923], [3.421, 4.391, 18.78], [10.488, 2.836, 22.527], [8.702, 0.337, 18.996], [0.017, 8.295, 20.402], [3.585, 3.026, 20.442], [1.793, 0.81, 17.06], [5.238, 1.426, 23.006], [3.488, 8.088, 22.522], [1.737, 5.234, 24.532], [5.237, 5.235, 24.533], [5.246, 5.669, 19.025], [1.737, 1.425, 23.008], [8.739, 2.794, 24.481], [6.969, 9.638, 18.792], [5.14, 6.942, 20.851], [8.734, 5.234, 24.535], [6.986, 5.561, 22.719], [1.747, 6.935, 20.894], [6.991, 8.089, 22.521], [1.737, 8.043, 24.475], [6.99, 0.313, 22.718], [1.738, 10.484, 24.534], [3.482, 8.316, 20.422], [10.486, 4.089, 24.11], [8.645, 6.378, 17.15], [5.328, 4.186, 20.468], [8.784, 9.464, 20.523], [8.739, 1.426, 23.009], [10.485, 5.561, 22.721], [10.382, 3.956, 13.468], [2.286, 2.938, 17.276], [10.024, 8.084, 16.668], [0.08, 6.806, 18.908], [0.635, 4.101, 18.599], [9.51, 4.07, 15.942], [4.201, 5.108, 15.281], [3.876, 8.261, 16.726], [6.375, 4.138, 14.629], [1.882, 7.256, 13.984], [5.269, 1.683, 20.804], [10.441, 1.526, 18.945], [1.581, 0.57, 14.856], [7.511, 4.588, 16.433], [3.535, 0.977, 13.791], [10.116, 7.292, 14.24], [5.258, 1.513, 15.397], [1.328, 4.94, 11.418], [0.044, 9.449, 18.648], [4.159, 3.1, 16.18]]}, "structure_after_r2SCAN": {"cell_angstrom": [10.5, 10.5, 30.0], "elements": "O O O O O O Si O O O O O Si Si O O Si O O Si O O Si Si O O O Si O Si Si O O O O O Si O O O Si O O Si Si Si O Si Si Si Si Si O O Si Si O O O O O Si O O Si O O O O O O O Hf O Hf Hf O Hf Hf Hf O Hf O O O O O O O Hf Hf O Hf Hf O O O O Hf O O O Hf O O O O Hf O O O O O Hf O O O Hf Hf Hf O Hf O O O Hf Hf O O O O O O O O O O Hf Hf O O O Hf O O Eu Pr O O O Eu Pr O Eu O O Eu Eu O O Eu O O O", "tags": "11011101000011110100001111110101011001101010001011111001111110011000000121112121222212212121211121221121211211122111211112222122112212222121112211111111111111111111", "positions_angstrom": [[7.828, 1.922, 15.568], [7.564, 6.927, 18.962], [5.738, 10.232, 6.577], [1.918, 3.028, 14.955], [5.613, 2.598, 12.684], [4.34, 0.916, 11.034], [6.43, 6.566, 7.805], [9.668, 6.062, 11.878], [1.25, 0.537, 7.69], [0.655, 1.933, 5.57], [3.642, 8.702, 7.015], [6.142, 5.999, 9.327], [6.625, 3.845, 12.949], [5.003, 6.427, 10.39], [10.078, 1.238, 9.3], [5.198, 7.194, 14.176], [0.728, 7.141, 8.206], [2.213, 1.765, 9.757], [9.621, 7.134, 5.66], [8.644, 1.46, 8.544], [10.139, 5.967, 7.964], [3.02, 0.403, 5.897], [3.012, 4.631, 11.918], [9.674, 10.242, 12.713], [7.705, 7.157, 13.267], [9.11, 0.996, 11.794], [10.016, 3.484, 10.884], [10.835, 3.284, 14.767], [0.461, 9.756, 5.464], [6.145, 6.859, 12.933], [0.999, 1.764, 8.727], [4.02, 5.211, 10.747], [2.16, 6.698, 7.554], [1.158, 7.459, 9.731], [7.959, 3.328, 12.247], [4.944, 6.432, 7.091], [1.363, 0.512, 6.074], [7.924, 2.322, 9.737], [9.315, 8.774, 12.046], [7.773, 0.113, 8.318], [3.309, 0.562, 9.857], [8.379, 9.39, 6.148], [9.474, 10.543, 16.657], [7.14, 9.61, 7.205], [4.124, 10.233, 6.955], [3.674, 7.267, 7.726], [10.319, 1.709, 14.717], [10.28, 2.947, 6.554], [10.517, 4.672, 11.881], [9.277, 7.347, 12.848], [2.441, 8.115, 10.443], [8.776, 2.443, 11.157], [3.142, 3.014, 12.002], [0.056, 8.493, 7.611], [9.87, 8.713, 6.158], [4.209, 1.859, 12.356], [2.558, 9.654, 10.081], [3.287, 5.268, 13.348], [6.142, 5.278, 12.37], [2.78, 7.673, 11.879], [8.777, 10.301, 14.117], [9.252, 5.818, 6.607], [8.962, 2.128, 7.092], [5.577, 7.464, 11.484], [9.016, 0.884, 15.345], [9.746, 4.379, 5.964], [3.961, 7.389, 9.321], [6.796, 8.162, 7.868], [7.65, 5.815, 7.013], [4.055, 0.388, 8.448], [0.745, 3.134, 7.87], [0.744, 10.283, 12.987], [5.81, 6.747, 22.786], [9.326, 4.253, 20.314], [5.836, 0.409, 18.776], [9.396, 5.818, 18.956], [5.81, 2.863, 24.259], [7.552, 8.446, 20.219], [4.06, 4.159, 23.889], [2.289, 0.434, 18.935], [2.31, 2.864, 24.261], [7.562, 9.41, 23.886], [11.06, 0.38, 22.5], [7.56, 2.909, 22.304], [3.932, 9.647, 18.565], [5.813, 8.115, 24.257], [5.81, 10.555, 24.311], [3.993, 1.761, 18.707], [4.058, 2.908, 22.304], [2.34, 5.727, 19.14], [4.06, 9.409, 23.886], [9.44, 7.018, 20.633], [7.558, 4.159, 23.889], [0.566, 3.138, 20.21], [4.048, 7.051, 18.67], [2.338, 4.28, 20.55], [4.06, 0.381, 22.497], [5.584, -0.024, 16.768], [9.308, 6.745, 22.787], [11.064, 8.16, 22.3], [2.29, 9.521, 20.458], [9.291, 1.736, 20.583], [11.061, 9.407, 23.888], [2.297, 1.742, 20.628], [4.061, 5.632, 22.5], [5.876, 6.028, 16.853], [7.537, 1.726, 18.624], [2.31, 6.745, 22.784], [7.677, 4.476, 18.431], [2.207, 8.887, 15.421], [5.77, 9.533, 20.306], [9.311, 8.114, 24.258], [9.31, 10.556, 24.316], [7.578, 3.086, 20.109], [2.856, 6.366, 15.998], [3.857, 4.485, 18.55], [11.061, 2.907, 22.307], [9.29, 0.461, 18.874], [0.568, 8.441, 20.237], [4.096, 3.103, 20.205], [2.27, 0.854, 16.892], [5.812, 1.496, 22.786], [4.061, 8.158, 22.302], [2.31, 5.305, 24.312], [5.81, 5.305, 24.313], [5.853, 5.785, 18.877], [2.31, 1.495, 22.788], [9.312, 2.864, 24.261], [7.6, 9.741, 18.636], [5.706, 7.009, 20.643], [9.307, 5.305, 24.315], [7.559, 5.631, 22.499], [2.327, 7.011, 20.685], [7.564, 8.16, 22.301], [2.31, 8.114, 24.256], [7.563, 0.383, 22.498], [2.311, 10.555, 24.314], [4.053, 8.402, 20.232], [11.059, 4.159, 23.89], [9.237, 6.423, 16.996], [5.841, 4.244, 20.208], [9.338, 9.555, 20.388], [9.312, 1.497, 22.79], [11.058, 5.632, 22.501], [10.559, 4.081, 13.379], [2.398, 3.033, 17.141], [10.529, 8.281, 16.596], [0.69, 7.112, 18.66], [0.753, 4.551, 18.595], [10.081, 3.98, 15.948], [4.523, 5.09, 15.312], [4.318, 8.291, 16.591], [6.632, 4.088, 14.532], [2.107, 7.173, 13.971], [5.812, 1.752, 20.597], [11.085, 1.816, 18.693], [1.96, 0.547, 14.698], [8.035, 4.691, 16.254], [3.942, 0.973, 13.671], [10.316, 7.356, 14.104], [5.651, 1.554, 15.295], [1.524, 5.015, 11.399], [0.546, 9.711, 18.557], [4.418, 3.06, 16.12]]}, "notes_on_the_results": {"known_limit": "Where our DFT code holds a lanthanide's 4f shell in the core, it uses pslibrary's PAW files with an added f projector. That projector was set by agreement with VASP, so a repeat in VASP isn't wholly independent. "}, "run_times": ["melt and quench of 2 cells with the learned potential PET-MAD, 64 runs (164 atoms): 2,054 to 5,279 s each on 4 vCPUs (AMD EPYC, Intel Xeon).", "r²SCAN relaxation in VASP, 128 runs (164 atoms): 1,186 to 5,922 s each on 16 vCPUs (AMD EPYC, Intel Xeon).", "HSE06 single point in VASP, 4 runs (164 atoms): 1,214 to 2,394 s each on 16 vCPUs (AMD EPYC)."]}